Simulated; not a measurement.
{"formula": "LaBiSe3", "space_group": "Pnma", "property": "Bader charges", "method": {"name": "r²SCAN+rVV10, with Bader's analysis of the density", "program": "our DFT code", "known_error": "In our tests on over 100 crystals, our DFT code's and VASP's mean charges of an element differed by 0.01 e in the median, and by about 0.3 e at most, in perchlorates, where our DFT code's match a calculation with all the electrons."}, "notes": ["Sites are numbered by element in the order of the structure's list, and are given only where an element's atoms differ by 0.05 e or more.", "A Bader charge is not an oxidation state: in a salt it's usually smaller, and in an alloy it also counts how the atoms share the space.", "Our own script averages the atoms' charges, and gives any maximum of the density on a bond between two like atoms of a non-metal or metalloid to those atoms.", "The values leave out spin–orbit coupling.", "The remaining notes are on the crystal's structure and ground state.", "Without spin–orbit coupling, the gap in r²SCAN+rVV10 of a compound of Pb, Bi or Po can be far wider than the real one, as it is in PbTe and Bi₂Te₃.", "With spin–orbit coupling a gap in r²SCAN+rVV10 is usually too narrow, so it needn't be nearer the real one than the gap without."], "caution": "The crystal's structure or ground state is in some doubt; see the notes after the results.", "structure": {"cell": {"a": 8.023, "b": 4.188, "c": 16.242}, "sites": [["La", "4c", 0.1319, 0.25, 0.1987], ["Bi", "4c", 0.2806, 0.25, 0.9547], ["Se", "4c", 0.0039, 0.25, 0.3933], ["Se", "4c", 0.1559, 0.25, 0.7818], ["Se", "4c", 0.3742, 0.25, 0.5643]], "relaxed_in": "r²SCAN+rVV10", "starting_structure": "a calculated one from the Alexandria database"}, "values": {"mean_charges_e": {"La": 1.82, "Bi": 1.2, "Se": -1.01}, "charges_of_unlike_sites_e": {"Se1": -0.9, "Se2": -1.13, "Se3": -1.0}, "mean_basin_volumes_Å3": {"La": 21.6, "Bi": 23.3, "Se": 30.5}}, "ground_state": {"method": "r²SCAN+rVV10", "program": "our DFT code", "energy_above_hull_meV_per_atom": 22, "magnetic_order": "none"}, "notes_on_the_results": {"notes": ["The remaining notes are on the crystal's structure and ground state.", "The ground state's band edges weren't searched for again with spin–orbit coupling, so its gap with that may be too wide."]}, "run_times": {"this_property": ["Our DFT code, r²SCAN+rVV10 single point with Bader charges (20 atoms, 80 k-points): 36 s on 16 vCPUs (Intel Xeon)."]}}